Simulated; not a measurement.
{"formula": "MgSnSb2", "space_group": "I-42d", "property": "band gap's change with temperature", "method": {"name": "the non-adiabatic theory of Allen, Heine and Cardona, with r²SCAN's electrons and harmonic phonons from displaced atoms in a supercell, and a learned potential's thermal expansion", "program": "VASP 6.6.1, with our DFT code for the Born charges, the electronic permittivity and the expansion's effect on the gap; UPET 0.3.1 for the learned potentials; phonopy 4.13.0 to test the phonons; and our own scripts for the force constants, the longest polar waves, Fröhlich's estimate and the expansion", "known_error": "In our tests on tetrahedral group IV, III–V and II–VI semiconductors, 12 slopes near 300 K were typically 12% off measurement, mostly too gentle, and 15 zero-point shifts 40% off (most against the values in Miglio et al., arXiv:2011.12765), mostly too large in size, but other crystals may err far more: in LiH the method missed nearly all of the gap's measured fall from 0 to 300 K."}, "notes": ["Each shift, and each change of the cell, is from the static crystal, whose atoms are at rest. A band edge's shift is positive upward in energy. The edges' wave vectors are the ground state's, and a real or warm crystal may order its valleys otherwise. Excitons, spin–orbit coupling and the phonons' anharmonicity are left out.", "The thermal expansion is by the quasi-harmonic approximation to first order, in the learned potential PET-OMAD, on a structure that the potential relaxed and DFT didn't. Its strains are put on the cell that is given, and DFT gives their effect on the gap.", "Such potentials' expansions are typically 10 to 20% off measurement, and sometimes far more, and they often err on which axis expands more.", "The phonons were calculated in one supercell, of 64 atoms and with one wave vector for its electrons, and interpolated to a mesh of 16×16×16, with a correction for longer polar waves.", "With Sb, spin–orbit coupling can change an edge and its shift.", "The vibrations are calculated without rVV10, in the cell that was relaxed with it.", "The real gap of some compounds of divalent Sn widens with warming. If this is such a crystal, even the slope's sign may be wrong. After our tests, and with our DFT code, this method gave PbTe +0.03 meV/K in all and −0.08 at a fixed lattice, against a measured +0.3 to +0.5 (quoted in arXiv:1809.02643).", "Fröhlich's binding, αħω, is what the field of the polar phonons alone would give a carrier at its band edge, and is only for comparison. Its mass is the square of the mean of √m over directions and over the edge's bands, a polar phonon's energy from the edge.", "The gap at 300 K is the ground state's gap without spin–orbit coupling plus the shift, so it has that gap's error.", "The remaining notes are on the crystal's structure and ground state.", "Without spin–orbit coupling, a narrow gap in r²SCAN+rVV10 of a compound of Sb, Te, Hg or Tl can be too wide as well as too narrow.", "With spin–orbit coupling a gap in r²SCAN+rVV10 is usually too narrow, so it needn't be nearer the real one than the gap without."], "structure": {"cell": {"a": 6.538, "c": 12.842}, "sites": [["Mg", "4a", 0, 0, 0], ["Sn", "4b", 0, 0, 0.5], ["Sb", "8d", 0.249, 0.25, 0.125]], "relaxed_in": "r²SCAN+rVV10", "starting_structure": "a calculated one, made by putting other elements into a structure from the Materials Project or the Crystallography Open Database and relaxing it with the learned potential PET-OMat"}, "values": {"slope_at_300_K_meV_per_K": -0.41, "zero_point_shift_meV": -42, "shift_at_300_K_meV": -138, "change_from_0_to_300_K_meV": -96, "band_gap_at_300_K_in_r²SCAN+rVV10_eV": 0.66, "by_vibrations_at_a_fixed_lattice": {"slope_at_300_K_meV_per_K": -0.36, "zero_point_shift_meV": -27, "shift_at_300_K_meV": -115}, "by_thermal_expansion": {"slope_at_300_K_meV_per_K": -0.06, "zero_point_shift_meV": -15, "shift_at_300_K_meV": -23}, "valence_edge_at_a_fixed_lattice": {"at": "Γ", "slope_at_300_K_meV_per_K": 0.18, "zero_point_shift_meV": 15, "shift_at_300_K_meV": 60}, "conduction_edge_at_a_fixed_lattice": {"at": "Γ", "slope_at_300_K_meV_per_K": -0.17, "zero_point_shift_meV": -12, "shift_at_300_K_meV": -55}, "frohlich_coupling": {"hole": 0.13, "electron": 0.069}, "frohlich_binding_meV": {"hole": 3, "electron": 2}, "frohlich_mass_m_e": {"hole": 0.25, "electron": 0.076}, "mean_electronic_permittivity": 11.9, "mean_static_permittivity": 13.6, "mean_polar_phonon_meV": 25, "mean_phonon_meV": 18, "rms_displacement_along_one_axis_pm": {"Mg": {"0 K": 6.4, "300 K": 14.1}, "Sn": {"0 K": 4.2, "300 K": 12.1}, "Sb": {"0 K": 4.3, "300 K": 12.3}}, "volume_change_in_a_learned_potential_percent": {"0 K": 0.3, "300 K": 0.47}, "axes_change_at_300_K_in_a_learned_potential_percent": {"a": 0.16, "c": 0.15}}, "ground_state": {"method": "r²SCAN+rVV10", "program": "our DFT code", "energy_above_hull_meV_per_atom": 22, "band_gap_eV": 0.8, "band_gap_with_spin_orbit_eV": 0.62, "magnetic_order": "none"}, "notes_on_the_results": {"notes": ["A second learned potential, PET-MAD, gives its own expansion, likewise of a structure that it relaxed, which moves the gap by −16 meV at 0 K and −18 meV at 300 K, with a slope of −0.038 meV/K.", "Halving that mesh moves the shifts at 0 and 300 K by 3 and 0 meV, and the slope by 0.01 meV/K.", "In VASP's runs for the vibrations, the gap between the wave vectors of the ground state's edges is 0.79 eV before any shift."]}, "run_times": {"this_property": ["Our DFT code, r²SCAN single point (8 atoms, 75 k-points): 8 s on 4 vCPUs (AMD EPYC).", "Our DFT code, r²SCAN DFPT permittivity and Born charges with their ground state (8 atoms, 75 k-points, further k-points of its own for the field's response): 1.8 min on 4 vCPUs (Intel Xeon 6975P-C).", "The learned potential PET-OMAD, relaxation, and quasi-harmonic phonons in supercells (8-atom unit cell): 2.7 min on 4 vCPUs (AMD EPYC).", "Our DFT code, r²SCAN+rVV10 single point, 7 runs (8 atoms, 147 k-points): 11 to 13 s each on 4 vCPUs (AMD EPYC), summing to 84 s.", "Our DFT code, r²SCAN+rVV10 single point with band energies, 7 runs (8 atoms, 75 k-points, bands at 31 k-points): 14 to 18 s each on 4 vCPUs (AMD EPYC), summing to 1.9 min.", "The learned potential PET-MAD, relaxation, and quasi-harmonic phonons in supercells (8-atom unit cell): 4.2 min on 4 vCPUs (AMD EPYC).", "Our DFT code, r²SCAN+rVV10 single point with band energies, 3 runs (8 atoms, 75 k-points): from 9 s (bands at 4 k-points) to 10 s (bands at 7 k-points) on 4 vCPUs (AMD EPYC), summing to 28 s."]}}